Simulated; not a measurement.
{"formula": "CsYZnTe2Se", "space_group": "Cmcm", "property": "spin–orbit splittings at the band edges", "method": {"name": "r²SCAN with spin–orbit coupling", "program": "dft", "known_error": "In our tests on 11 semiconductors with no atom heavier than tellurium, r²SCAN's split-off energies were typically 5% under the measured ones (in Carrier and Wei, arXiv:cond-mat/0403409), while its gaps are usually too narrow, and its spin splittings have had only one test against measurement (Sakano et al., arXiv:1205.3005)."}, "notes": ["The bands, and so the gap, were made self-consistent with spin–orbit coupling, with no atom moved.", "The crystal has an inversion, which with time reversal keeps every level twofold, so no band's spins are split.", "The remaining notes are on the crystal's structure and ground state.", "The gap in r²SCAN+rVV10 is typically 20 to 30% too narrow, by our tests.", "With spin–orbit coupling a gap in r²SCAN+rVV10 is usually too narrow, so it needn't be nearer the real one than the gap without."], "values": {"r²SCAN_gap_without_the_coupling_eV": 1.72, "r²SCAN_gap_with_the_coupling_eV": 1.56, "valence_top_at": "Γ", "conduction_bottom_at": "Γ", "valence_spin_splitting_meV": 0, "valence_spin_splitting_coefficient_α_eV_Å": 0, "conduction_spin_splitting_meV": 0, "conduction_spin_splitting_coefficient_α_eV_Å": 0}, "structure": {"cell": {"a": 4.298, "b": 16.381, "c": 11.215}, "sites": [["Cs", "4c", 0, 0.2696, 0.25], ["Y", "4a", 0, 0, 0], ["Zn", "4c", 0, 0.5421, 0.25], ["Te", "8f", 0, 0.3717, 0.5535], ["Se", "4c", 0, 0.9544, 0.25]], "relaxed_in": "r²SCAN+rVV10", "starting_structure": "a calculated one from the Open Quantum Materials Database"}, "ground_state": {"method": "r²SCAN+rVV10", "program": "dft", "energy_above_hull_meV_per_atom": 4, "magnetic_order": "none"}, "notes_on_the_results": {"notes": ["Without the coupling, neither edge is a threefold level that lies clear of the other bands, so no split-off energy is given."]}, "run_times": {"this_property": ["r²SCAN single point, 2 runs (12 atoms): 15 s (24 k-points) and 25 s (120 k-points) on 4 vCPUs (Intel Xeon).", "r²SCAN single point with band energies (12 atoms, 24 k-points, bands at 49 k-points): 10 s on 16 vCPUs (Intel Xeon).", "r²SCAN single point with band energies (12 atoms, 24 k-points, bands at 4 k-points): 14 s on 4 vCPUs (Intel Xeon).", "r²SCAN+SOC single point with band energies (12 atoms, 24 k-points, with a search for the band edges over many further k-points): 21 s on 16 vCPUs (Intel Xeon).", "Together these used 12 vCPU-minutes."]}}